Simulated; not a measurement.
{"formula": "V2Pd3Pt4", "space_group": "C2/m", "property": "magnetic moments under pressure", "method": {"name": "r²SCAN, from cells of slightly less and more volume with the shape and atoms relaxed, at 0 K", "program": "dft", "known_error": "In our tests of r²SCAN on three strongly magnetic metals, the net moment's fall with pressure was within 12% of the measured one in two of them, but three times too small in YFe₂, and in 29 crystals whose d ln m/d ln V was 1 or more, another meta-GGA found no magnetic order in half, and typically differed by a factor of two in the rest."}, "notes": ["The values leave out spin–orbit coupling.", "The remaining notes are on the crystal's structure and ground state.", "r²SCAN can give a metal moments that are too large, or that the real one lacks, and can choose the wrong order."], "values": {"log_moment_slope_with_log_volume": 4.06, "hydrostatic_bulk_modulus_GPa": 219}, "structure": {"cell": {"a": 8.723, "b": 3.878, "c": 8.213, "beta": 108.51}, "sites": [["V", "4i", 0.3318, 0, 0.7759], ["Pd", "2a", 0, 0, 0], ["Pd", "4i", 0.3309, 0, 0.4454], ["Pt", "4i", -0.0006, 0, 0.3285], ["Pt", "4i", 0.3322, 0, 0.109]], "relaxed_in": "r²SCAN", "starting_structure": "a calculated one from the Alexandria database"}, "ground_state": {"method": "r²SCAN", "program": "dft", "energy_above_hull_meV_per_atom": 13, "magnetic_order": "antiferromagnetic"}, "notes_on_the_results": {"notes": ["With 2% less and more volume (steps of 0.02 in ln V), and the shape and atoms relaxed, in the same magnetic order, the pressure changes by +4.61 and −4.13 GPa, which is a bulk modulus of 219 GPa. Each 1% of volume changes a by 0.37%, b by 0.34% and c by 0.32%, and the angles too.", "The integral of the spin density's size, which is 0.41 μB per atom, changes by −8.52% when squeezed and by +7.72% when stretched, so d ln m/d ln V is 4.06."]}, "run_times": {"this_property": ["r²SCAN relaxation in a fixed cell, 11 runs (18 atoms, 378 k-points, spin-polarised): from 70 s to 4.7 min (both of those: 2 steps) on 16 vCPUs, summing to 25 min."]}}